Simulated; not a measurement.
{"film": "amorphous In–Ga–Zn oxide (In:Ga:Zn = 1:4:1)", "defect": "an oxygen vacancy", "method": "Plane-wave PAW DFT in VASP 6.6.1, with the potentials In_d, Ga_d_GW, Zn, O and H, at 450 eV, in a periodic amorphous cell of about 72 metal atoms, made self-consistent at the one k-point (¼, ¼, ¼). Each run begins with a rough one in PBEsol, which in a charged cell gives a BRMIX warning, as it starts from neutral atoms. Every run is a single point at a structure that r²SCAN relaxed in our DFT code, in a cell that a learned potential had quenched. A defect's structure is a minimum from a search about one site. It needn't be the lowest there, nor its charge the stable one. The cell has one defect for about 100 O, and a uniform background cancels any charge. Its O are matched to the perfect film's by the least movement, which also names any vacant site, and a distance from the defect is from the nearest of that site and its H. The O K edge is the absorption of X-rays by one O's 1s electron, in the dipole approximation, as the mean of three polarisations. The cell is made self-consistent, without spin, with a whole 1s electron or half of one taken from that O and from the cell, in the meta-GGA r²SCAN or LAK. With that density held, the empty levels are found at four special k-points. A line's energy is its level, plus the cost in total energy of the whole hole in the same functional, plus one constant for each method, which puts crystalline ZnO's highest peak at 537.6 eV, the median of seven published spectra, which span 1.1 eV. Lines are Gaussians, 1 eV wide at half height, and there are no vibrations or excitations of a second electron. Everything is for 528 to 548 eV. The edge is where the cross-section first reaches 0.25 Mb, the mean energy is weighted by it, and a peak is a maximum that stands out by 3% of the highest. An initial-state shift is the depth of r²SCAN's 1s level with no hole, less the mean in the perfect cell. For that, the levels of the half of the atoms that lie furthest from the defect are aligned with the perfect cell's. The O is the hydroxyl's, or at a vacancy the one within 4 Å whose level the vacancy changes most, up or down. It's compared with the O at the same site of the perfect film. A film's spectrum would be the mean over all its O. The initial-state shifts aren't corrected for the charged defect's periodic images or background. In, Ga and Zn count as bonded to O within 2.65, 2.35 and 2.5 Å, and to H within 2.45, 2.2 and 2.25, and H to O within 1.3.", "film's_making": "The film is modelled by 8 cubic, periodic and stoichiometric cells of 174 atoms, with no surface and no hydrogen of their own. A learned potential cooled each from a melt, at 10 K/ps from 1,900 to 700 K, at no pressure. r²SCAN relaxed the cells to zero pressure, though a cube keeps a shear stress of about 1 GPa, and aged them: it put a vacancy (neutral, and +2) or a proton at each O, or a hydride beside each metal atom, relaxed, undid that and relaxed again, and kept any form that was over 0.04 eV lower with no O–O or metal–metal bond. A wider search can still find lower ones. A sputtered or ALD film isn't made so, and its structure may differ.", "known_errors": "At three sites in r²SCAN with a whole hole, a 3×3×3 mesh in place of the four k-points changed the cross-section by 1% on average, and moved the edge and peaks by at most 0.1 eV, though a faint peak can come or go. No larger cell was tried, and no second code has repeated a spectrum.", "lab_check": "Six measured peaks of crystalline β-Ga₂O₃, In₂O₃ and Mg(OH)₂ were compared with our nearest ones. On the scale that we had fixed beforehand, from the highest peaks of ZnO and MgO, r²SCAN's with a whole hole were 1.0 eV off on average, or 30% of the peaks' spacing, which misses our bar of 15%. That matched different peaks of MgO, so after seeing the spectra we set the scale here on ZnO alone. On it the miss is 0.5 eV (15%) with a whole hole in either functional, which is no fresh test. Half a hole does as well on the oxides, but gives no separate first peak in the hydroxide. The heights weren't checked, and we found no measured spectrum of a film like these or of a defect.", "series": "O K edges: oxygen vacancies in amorphous In–Ga–Zn oxide (In:Ga:Zn = 1:4:1)", "cell": {"name": "cell 5, site 144", "atoms_with_no_defect": "In12 Ga48 Zn12 O102", "side_Å": 12.86, "film's_density_g/cm³": 5.53}, "charge": "+2", "metals_about_the_vacant_site_in_the_perfect_film": "GaZn2", "atoms_within_4_Å_of_the_defect_or_described_below,_by_their_numbers_in_this_cell,_xyz_in_Å": "the vacant site: 0.00 0.00 0.00; Ga 21: 0.80 1.14 1.64; O 155: 0.38 -0.70 2.07; Zn 68: -2.16 -0.94 0.00; Zn 71: 0.11 -2.59 -0.35; O 147: -2.24 0.50 -1.43; O 74: -1.38 -2.00 -1.53; O 168: 1.00 2.69 0.49; O 117: 1.81 -2.50 0.39; O 109: -2.78 0.15 1.41; O 143: 2.55 0.76 1.71; Ga 40: -1.58 -0.59 -2.73; O 127: 0.04 0.11 -3.27; O 108: -1.58 -2.59 1.26; O 166: -0.47 1.94 2.64; Ga 17: -0.94 -1.79 2.85; O 139: -1.89 2.93 0.32; Ga 54: -2.27 2.30 -1.40; In 7: 2.60 -1.33 2.04; O 103: 2.82 -0.44 -2.28; Ga 20: -2.06 1.10 3.03; O 161: 0.98 -2.97 -2.23; Ga 52: -0.39 3.89 0.60; O 146: -0.91 2.93 -2.50", "about_this_form": ["A wider search in r²SCAN has since found a lower form at this site and charge.", "The film doesn't go back once this defect is undone, so its changes include a lasting rearrangement."], "O": "atom 155", "is": "the most changed O within 4 Å", "neighbours_(and_how_many_O_each_metal_has)": "Ga at 1.88 Å (4 O), Ga at 1.93 Å (4 O), In at 2.31 Å (6 O)", "from_the_defect_Å": 2.22, "in_the_perfect_film": "Ga at 1.82 Å (4 O), Zn at 2.00 Å (4 O), In at 2.18 Å (6 O)", "moved_from_there_Å": 0.98, "initial-state_shift_in_r²SCAN_eV": 0.17, "of_which_the_change_from_the_perfect_film_eV": 0.86, "absorption_in_the_perfect_film": {"cross-section_in_Mb_at_every_0.5_eV_from_528_eV": {"r²SCAN, whole hole": "0.00 0.00 0.00 0.00 0.00 0.02 0.06 0.13 0.27 0.42 0.57 0.77 0.95 0.95 0.90 0.86 0.79 0.77 0.83 0.94 1.00 0.90 0.71 0.55 0.43 0.39 0.36 0.36 0.35 0.34 0.35 0.39 0.42 0.45 0.46 0.41 0.33 0.29 0.30 0.34 0.37", "r²SCAN, half a hole": "0.00 0.00 0.00 0.00 0.01 0.04 0.08 0.16 0.28 0.39 0.50 0.66 0.77 0.84 0.97 0.98 0.88 0.86 0.96 1.13 1.24 1.18 1.01 0.76 0.58 0.51 0.50 0.48 0.44 0.42 0.45 0.47 0.51 0.55 0.53 0.43 0.35 0.34 0.37 0.40 0.45", "LAK, whole hole": "0.00 0.00 0.00 0.00 0.00 0.02 0.07 0.14 0.26 0.39 0.55 0.76 0.96 0.98 0.91 0.82 0.75 0.75 0.81 0.89 0.95 0.86 0.68 0.52 0.42 0.38 0.35 0.35 0.33 0.33 0.34 0.37 0.40 0.44 0.45 0.40 0.32 0.28 0.30 0.34 0.38"}, "peaks_in_eV_(and_Mb)": {"r²SCAN, whole hole": "534.2 (0.97), 537.9 (1.00), 544.9 (0.46)", "r²SCAN, half a hole": "535.2 (1.00), 538.0 (1.24), 544.6 (0.55)", "LAK, whole hole": "534.3 (0.99), 538.0 (0.95), 544.8 (0.45)"}, "edge_eV": {"r²SCAN, whole hole": 531.95, "r²SCAN, half a hole": 531.89, "LAK, whole hole": 531.96}, "mean_energy_eV": {"r²SCAN, whole hole": 538.53, "r²SCAN, half a hole": 538.87, "LAK, whole hole": 538.52}}, "absorption_with_the_defect": {"cross-section_in_Mb_at_every_0.5_eV_from_528_eV": {"r²SCAN, whole hole": "0.00 0.00 0.00 0.00 0.00 0.01 0.05 0.16 0.49 0.91 1.03 0.87 0.77 0.70 0.60 0.57 0.70 0.81 0.73 0.63 0.56 0.50 0.46 0.48 0.53 0.63 0.72 0.73 0.64 0.49 0.42 0.39 0.38 0.40 0.40 0.41 0.41 0.39 0.40 0.42 0.42", "r²SCAN, half a hole": "0.00 0.00 0.00 0.00 0.00 0.02 0.07 0.19 0.46 0.82 0.97 0.93 0.92 0.78 0.60 0.61 0.82 0.92 0.88 0.80 0.70 0.61 0.54 0.52 0.61 0.78 0.89 0.88 0.75 0.64 0.54 0.49 0.50 0.48 0.48 0.48 0.47 0.46 0.47 0.49 0.48", "LAK, whole hole": "0.00 0.00 0.00 0.00 0.00 0.03 0.10 0.25 0.60 0.88 0.87 0.77 0.74 0.69 0.62 0.60 0.70 0.75 0.67 0.59 0.52 0.47 0.45 0.47 0.51 0.60 0.71 0.73 0.64 0.50 0.43 0.37 0.35 0.38 0.39 0.40 0.40 0.39 0.42 0.43 0.42"}, "peaks_in_eV_(and_Mb)": {"r²SCAN, whole hole": "532.9 (1.04), 536.5 (0.81), 541.2 (0.73)", "r²SCAN, half a hole": "533.0 (0.97), 536.5 (0.92), 541.2 (0.90)", "LAK, whole hole": "532.7 (0.90), 536.4 (0.76), 541.3 (0.74)"}, "edge_eV": {"r²SCAN, whole hole": 531.68, "r²SCAN, half a hole": 531.64, "LAK, whole hole": 531.49}, "mean_energy_eV": {"r²SCAN, whole hole": 538.75, "r²SCAN, half a hole": 539.0, "LAK, whole hole": 538.73}}, "change_from_the_perfect_film_eV": {"edge": {"r²SCAN, whole hole": -0.26, "r²SCAN, half a hole": -0.25, "LAK, whole hole": -0.47}, "mean energy": {"r²SCAN, whole hole": 0.22, "r²SCAN, half a hole": 0.13, "LAK, whole hole": 0.2}}, "run_times": ["r²SCAN ground state, with core levels and field gradients, in VASP, 2 runs (173 to 174 atoms): 490 to 825 s each on 16 vCPUs (AMD EPYC, Intel Xeon).", "r²SCAN single point with a core hole, and its absorption at that density, in VASP, 2 runs (173 to 174 atoms): 1,955 to 2,287 s each on 16 vCPUs (Intel Xeon).", "r²SCAN single point with half a core hole, and its absorption at that density, in VASP, 2 runs (173 to 174 atoms): 2,300 to 2,559 s each on 16 vCPUs (AMD EPYC).", "LAK single point with a core hole, and its absorption at that density, in VASP, 2 runs (173 to 174 atoms): 2,305 to 2,363 s each on 16 vCPUs (AMD EPYC, Intel Xeon).", "LAK ground state, with core levels and field gradients, in VASP, 2 runs (173 to 174 atoms): 801 to 1,606 s each on 16 vCPUs (Intel Xeon)."]}